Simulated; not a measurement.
{"formula": "NbMo2O6", "space_group": "P4_2nm", "property": "altermagnetism and spin splitting", "method": {"name": "r²SCAN+U (U = 2.7 eV on Mo)", "program": "dft", "known_error": "Its classing of a given order agreed with a second analysis for all 137 antiferromagnets in our tests, and r²SCAN overstated the largest splitting by 40% in the one metal that we set against photoemission (Yang et al., arXiv:2405.12575)."}, "notes": ["A mean splitting is over a k-mesh with points where symmetry allows no splitting, which in our tests made it typically 5% too low, and can hide most of a small one.", "The remaining notes are on the crystal's structure and ground state.", "The gap in r²SCAN+U may be too narrow, but a U on Mo or W can also open a gap in a crystal that is really a metal.", "r²SCAN+U can choose the wrong magnetic order, or give one to a crystal that really has none.", "With a U, an order of the d orbitals can distort a crystal far more than it really does."], "caution": "The crystal's structure or ground state is in some doubt; see the notes after the results.", "structure": {"cell": {"a": 4.763, "c": 9.39}, "sites": [["Nb", "2a", 0, 0, 0], ["Mo", "2a", 0, 0, 0.3327], ["Mo", "2a", 0, 0, 0.6638], ["O", "4c", 0.1903, 0.1903, 0.1585], ["O", "4c", 0.2019, 0.2019, 0.8383], ["O", "4c", 0.2058, 0.2058, 0.4926]], "relaxed_in": "r²SCAN+U (U = 2.7 eV on Mo)", "starting_structure": "a calculated one from the Alexandria database"}, "values": {"is_altermagnet": true, "largest_spin_moment_within_a_sphere_μB": 1.68, "wave_type": "d", "mean_splitting_in_the_top_1_eV_of_filled_states_eV": 0.062, "mean_splitting_in_the_bottom_1_eV_of_empty_states_eV": 0.082, "largest_splitting_in_those_filled_states_eV": 0.306, "is_clearly_below_other_sorts_of_order": true, "best_other_order_less_best_altermagnet_meV_per_magnetic_atom": 7.1}, "ground_state": {"method": "r²SCAN+U", "program": "dft", "energy_above_hull_meV_per_atom": 10, "magnetic_order": "antiferromagnetic"}, "notes_on_the_results": {"notes": ["In the calculated order, spins are opposed in all of the Mo1–Mo2 pairs at 3.11 Å and in none at 3.72 Å. An element's sites are numbered as they come in the structure. The real crystal's pattern can be another.", "It is an altermagnet, of d-wave type. No translation or inversion takes one spin's atoms to the other's, but a fourfold screw rotation does. So the two spins' bands are split, with a sign that changes across two surfaces through Γ. Of the orders that were searched, the best that isn't an altermagnet lies 7.1 meV per Mo higher. That compares the best order of each sort on the structure and k-points of the search's rougher runs, and so leaves out what each gains by relaxing. An order that alternates from cell to cell is no altermagnet. For each of the 5 distinct ways to double the cell, the one that is most like this order was also run, with no atom moved from this order's own relaxed structure. The lowest of those, which alternates across the (001) planes, lies 8.6 meV per Mo higher. The energy that is given for the best other order counts the lowest of the doubled cells too.", "The splittings leave out spin–orbit coupling, and are between each band and the same band of the other spin at its k-point. The largest splitting found in the top 1 eV of the filled states is 0.31 eV, between −0.97 and −0.66 eV from the valence top, at a point near k = (0.13, 0.13, 0.25). Bands are paired in order of energy, which understates a splitting where they cross. Here k is in the reciprocal axes of the conventional cell.", "Its class and wave type belong to the distorted crystal, and can be others in space group P4_2/mnm, with which the relaxation began.", "The remaining notes are on the crystal's structure and ground state.", "The crystal's relaxation began in space group P4_2/mnm with 18 atoms in the primitive cell, and didn't keep that symmetry.", "A U works against bonds between atoms of Mo or W, and favours moments in their place: in our tests with r²SCAN, it removed the pairs of MoO₂'s measured structure, and took the real La₂Mo₂O₇ from 9 to 67 meV per atom above the hull. Here such atoms have moments and lie near enough to bond, so those moments, the structure and any gap may be false, and the crystal may seem more stable than it is."]}, "run_times": {"this_property": ["r²SCAN+U single point, 6 runs (spin-polarised): from 16 s (18 atoms, 128 k-points) to 42 s (36 atoms, 64 k-points) on 16 vCPUs (AMD EPYC), summing to 2.7 min."]}}